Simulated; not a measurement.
{"reaction": "[Mn(H₂O)₆]³⁺ + Cl⁻ ⇌ [MnCl(H₂O)₅]²⁺ + H₂O", "what": "Binding of Cl⁻, to give Mn(III) with 1 × chloride, at a net charge of +2", "ligand": {"name": "chloride", "as_a_neutral_molecule": "HCl", "SMILES_without_its_movable_protons,_and_with_its_donors_numbered": "[Cl-:1]"}, "about": "An equilibrium in water at 25 °C and infinite dilution, of the sort that decides what wet etches, cleans and polishes dissolve and keep in solution. A complex here has one central atom, and is given in its lowest form found, with whatever number of bound waters that has. Ions and ligands are crossed to fill series, so many of these species would really precipitate, polymerise or react further, or form too slowly to be seen, and none of that is considered.", "series": ["Binding of Cl⁻, to give M(III) with 1 × chloride, at a net charge of +2", "Binding of L, with a charge of −1, to give Mn(III) with 1 × L, at a net charge of +2", "Binding of Cl⁻, to give Mn(III) with n × chloride, at a net charge of +3 − n"], "method": {"solvent": "There are two models of the water, both inside a continuum. The fuller one gives each solute 12 explicit outer waters, beyond any that are bound to its centre. The other has no outer waters. The continuum has no hydrogen bonds, and hydrates small or highly charged ions too weakly, so without outer waters a reaction that neutralises charge is often too favourable by many powers of ten.", "structures": "The learned potential OrbMol-v2, with a cheap continuum and corrections from DFT, searched the number of bound waters, the donors, the protons' places, the shape and the conformation. The lowest forms were then relaxed in B3LYP-D4 by PySCF, in C-PCM water with SMD's radii, with def2-SVP on H to F, def2-TZVP on heavier atoms (less the main groups' f functions), and diffuse functions on N, chalcogens and halogens. They were ranked by their free energy in ωB97M-V, the main method, less 8 kJ/mol for each bound water, which is our estimate of its gain from outer waters. The lowest was given outer waters, as were any close second and any likely form with one or two more bound waters, which may last only among outer ones. The lowest of those was then taken, by that method and the potential's vibrations, or by DFT's own where those were in doubt. It's used in every method. The model with no outer waters uses the form from which that cluster was begun, which needn't be its own lowest. Except under its clusters, a species is described below as it is with no outer waters.", "outer_waters": "The learned potential searched about 250 arrangements of the outer waters on that form, and B3LYP-D4 relaxed the whole of the likeliest cluster in which the solute keeps its protons and ligands. Its vibrations are from one-sided differences of DFT's forces, less the potential's estimate of their anharmonic error. A solute X has the chemical potential of X(H₂O)₁₂, less that of (H₂O)₁₂ at a twelfth of the liquid's concentration. One minimum so stands for the liquid's many arrangements. Bound waters may come off as it relaxes, which leaves more than 12 outer ones, and those further ones are subtracted at water's own chemical potential. The solute's conformation isn't searched again among the waters, so it may keep an inner hydrogen bond that they would really open. A free ligand, or an ion with only water's ligands, usually has the mean of two or three independent searches. Any CCSD(T) value with outer waters is ωB97M-V's, plus what CCSD(T) changes in the reaction without them, in which each proton is for this counted as H₃O⁺ less H₂O. There is none if a species has another form among the waters.", "free_energies": "All methods share the terms for nuclear motion: a rigid rotor with B3LYP-D4's unscaled harmonic vibrations, from differences of its forces, with Grimme's free-rotor entropy for modes under about 100 cm⁻¹. Small imaginary wavenumbers, which waters' nearly free turns often give, count as real. The terms include the spin's multiplicity and the symmetry number, which for a complex and its clusters is that of its donors on the nearest ideal polyhedron, halved if it's chiral and its ligand isn't. A linear complex has the whole molecule's, if that is larger. Other forms, conformers and orbital degeneracy aren't counted. Solutes are at 1 mol/L, and water is the pure liquid.", "stand_ins": "So it searched again, with a closed-shell element standing in for the centre, for the forms of [MnCl(H₂O)₅]²⁺. DFT relaxed both results with the real element, and the second was taken if it was clearly lower or a new form.", "energies": "Final energies are single points by PySCF, in the def2-TZVPD basis with density fitting, in SMD's continuum of water at 25 °C, with SMD18's radii for Br and I and at least 2 Å for each metal. Elements past Kr have def2's scalar-relativistic core potentials, and there is no other relativity, no spin–orbit coupling and no counterpoise correction. The second continuum is C-PCM, with 1.2 times the van der Waals radii (1.32 Å for H, and at least 2.4 Å for metals) and no surface tensions. The values in a vacuum are on the same structures. There most ions with two or more negative charges don't bind their last electrons, which only the basis holds in. Open shells are unrestricted. Several fillings of the centre's open shell were tried where its levels lie close.", "water": "With outer waters, a water molecule's chemical potential is the step from (H₂O)₁₂ to (H₂O)₁₃, by the means of about 16 searches of each. Without them, it's that of one molecule in the continuum, at 55.34 mol/L.", "properties": "Charges, spins and Wiberg's bond orders are of ωB97M-V's orbitals in SMD, in intrinsic atomic orbitals that are built on the free atoms' Hartree–Fock orbitals. The frontier levels are that calculation's too, where the lowest empty one is often a diffuse state, and the dipole is about the centre of mass.", "tests": "Of 464 species that were searched again with twice the starts, 13 came out over 14 kJ/mol lower with outer waters, which is 2.5 powers of ten in a constant, and 13 as much higher. The largest fall was 25 kJ/mol. Of 925 searches of outer waters on ions that had several, 1 ended over 25 kJ/mol above their middle one, or the lower of two. Such a stray is left out, but wouldn't be noticed in a complex with a ligand, which nearly always has only one. In 189 reactions with no outer waters, ωB97M-V/def2-QZVPPD was 2.9 kJ/mol from the main method on average (4.2% of their free energies' mean size). In 189 reactions with no outer waters, ωB97M-V by Psi4 was 0.9 kJ/mol from the main method on average (1.3% of their free energies' mean size).", "runs": "The runs below include those on rival forms, whose warnings needn't apply to the forms that are used."}, "results": [{"model": "with 12 outer waters", "equation": "[Mn(H₂O)₆]³⁺ + Cl⁻ ⇌ [MnCl(H₂O)₅]²⁺ + H₂O", "known_error": "Against 553 binding constants that were measured, or follow from measured constants, ωB97M-V's values with 12 outer waters were 2.5 powers of ten off on average (50% of their mean size), with a mean error of +1.8. The other methods' average misses were: PBE0-D3(BJ) 3.3, r²SCAN-D4 2.9, CCSD(T) 2.5 (on 131). Between like-charged cases that differ only in the ion or the ligand, the 2741 changes were off by 67% of their measured mean size, and 92% of the 1754 of a power of ten or more had the right sign. Within one oxidation state, the 2708 changes were off by 67% of their measured mean size, and 92% of the 1736 of a power of ten or more had the right sign. The check of ωB97M-V, whose marks were 2 powers of ten, 50% and 85%, was missed. For the 270 with a ligand that we class, like this one, as binding by one donor, the mean error was +0.3, with a standard deviation of 1.9. For the 51 with this case's charges, the mean error was +0.3, with a standard deviation of 2.1. For the 4 with this ion, the mean error was −0.1. For the 39 with this ligand, the mean error was −1.0, with a standard deviation of 2.0.", "scatter": "Independent searches of one solute's outer waters scatter by about 6 kJ/mol, which here is a standard deviation of about 1.3 in the value.", "log₁₀ K of binding": {"ωB97M-V": 1.0, "PBE0-D3(BJ)": 0.9, "r²SCAN-D4": 0.6}, "agreement": "The 3 methods agree in sign, and span 0.4, or 40% of ωB97M-V's value. They share the structures and the model of the water, whose errors aren't in that spread."}, {"model": "with no outer waters", "equation": "[Mn(H₂O)₆]³⁺ + Cl⁻ ⇌ [MnCl(H₂O)₅]²⁺ + H₂O", "known_error": "Against 553 binding constants that were measured, or follow from measured constants, ωB97M-V's values with no outer waters were 9.3 powers of ten off on average (185% of their mean size), with a mean error of +9.3. The other methods' average misses were: PBE0-D3(BJ) 10.0, r²SCAN-D4 10.1, LC-ωPBE-D3(BJ) 10.4, CCSD(T) 9.1 (on 188). Between like-charged cases that differ only in the ion or the ligand, the 2741 changes were off by 121% of their measured mean size, and 93% of the 1754 of a power of ten or more had the right sign. Within one oxidation state, the 2708 changes were off by 120% of their measured mean size, and 93% of the 1736 of a power of ten or more had the right sign. The check of ωB97M-V, whose marks were 2 powers of ten, 50% and 85%, was missed. For the 270 with a ligand that we class, like this one, as binding by one donor, the mean error was +6.9, with a standard deviation of 5.1. For the 51 with this case's charges, the mean error was +10.5, with a standard deviation of 5.4. For the 4 with this ion, the mean error was +18.1. For the 39 with this ligand, the mean error was +8.3, with a standard deviation of 4.2.", "log₁₀ K of binding": {"ωB97M-V": 16.2, "PBE0-D3(BJ)": 17.4, "r²SCAN-D4": 17.8, "LC-ωPBE-D3(BJ)": 16.8}, "agreement": "The 4 methods agree in sign, and span 1.6, or 10% of ωB97M-V's value. They share the structures and the model of the water, whose errors aren't in that spread.", "in_another_continuum": {"ωB97M-V in C-PCM": 19.2}}], "free_energy's_parts_kJ_per_mol": {"ωB97M-V energy in a vacuum": -1309.6, "ωB97M-V SMD solvation": 1231.2, "B3LYP-D4 nuclear motion, with spin and symmetry": -14.0, "total with no outer waters": -92.5, "ωB97M-V change to the model with outer waters": 86.6, "total with 12 outer waters": -5.9}, "species": [{"species": "[Mn(H₂O)₆]³⁺", "spin": "quintet", "spins_tried": ["quintet"], "ωB97M-V_⟨S²⟩": 6.028, "coordination_number": 6, "shape": "octahedral", "bonds_to_the_centre": [{"donor": "H₂O", "B3LYP-D4_lengths_Å": [1.959, 1.96, 1.96, 1.968, 2.158, 2.159], "ωB97M-V_bond_orders": [0.37, 0.37, 0.37, 0.36, 0.2, 0.19]}], "ωB97M-V_charges_e": {"Mn": 1.8, "H₂O, on average": 0.2}, "ωB97M-V_spin_on_the_centre": 3.86, "most_positive_proton": {"on": "O", "ωB97M-V_charge_e": 0.467, "B3LYP-D4_bond_length_Å": 0.977}, "ωB97M-V_levels_eV": {"highest filled": -11.719, "lowest empty": -2.936}, "ωB97M-V_dipole_D": 3.14, "ωB97M-V_SMD_solvation_energy_kJ_per_mol": -1987.3, "B3LYP-D4_zero_point_energy_kJ_per_mol": 394.2, "symmetry_number": 24, "searched": {"relaxations by the learned potential": 264, "constitutions ranked by DFT": 7, "forms that DFT began to relax": 6}, "its_clusters_with_outer_waters": [{"hydrogen_bonds_given_to_the_outer_waters": 12, "hydrogen_bonds_taken_from_them": 2, "ωB97M-V_charge_on_them_e": 1.04, "B3LYP-D4_bonds_to_the_centre_Å": {"H₂O": [1.926, 1.937, 1.943, 1.98, 2.192, 2.28]}, "ωB97M-V_chemical_potential_less_that_with_no_outer_waters_kJ_per_mol": -107.9}, {"hydrogen_bonds_given_to_the_outer_waters": 11, "hydrogen_bonds_taken_from_them": 2, "ωB97M-V_charge_on_them_e": 0.99, "B3LYP-D4_bonds_to_the_centre_Å": {"H₂O": [1.933, 1.938, 1.944, 1.977, 2.217, 2.255]}, "ωB97M-V_chemical_potential_less_that_with_no_outer_waters_kJ_per_mol": -108.4}, {"hydrogen_bonds_given_to_the_outer_waters": 12, "hydrogen_bonds_taken_from_them": 1, "ωB97M-V_charge_on_them_e": 1.03, "B3LYP-D4_bonds_to_the_centre_Å": {"H₂O": [1.927, 1.945, 1.957, 1.99, 2.166, 2.262]}, "ωB97M-V_chemical_potential_less_that_with_no_outer_waters_kJ_per_mol": -102.8}]}, {"species": "Cl⁻", "spin": "singlet", "ωB97M-V_most_negative_donor's_charge_e": -1.0, "ωB97M-V_levels_eV": {"highest filled": -8.9, "lowest empty": 2.17}, "ωB97M-V_dipole_D": 0.0, "ωB97M-V_SMD_solvation_energy_kJ_per_mol": -269.7, "B3LYP-D4_zero_point_energy_kJ_per_mol": 0.0, "symmetry_number": 1, "its_clusters_with_outer_waters": [{"hydrogen_bonds_given_to_the_outer_waters": 0, "hydrogen_bonds_taken_from_them": 4, "ωB97M-V_charge_on_them_e": -0.25, "ωB97M-V_chemical_potential_less_that_with_no_outer_waters_kJ_per_mol": -32.2}, {"hydrogen_bonds_given_to_the_outer_waters": 0, "hydrogen_bonds_taken_from_them": 4, "ωB97M-V_charge_on_them_e": -0.27, "ωB97M-V_chemical_potential_less_that_with_no_outer_waters_kJ_per_mol": -30.5}, {"hydrogen_bonds_given_to_the_outer_waters": 0, "hydrogen_bonds_taken_from_them": 4, "ωB97M-V_charge_on_them_e": -0.26, "ωB97M-V_chemical_potential_less_that_with_no_outer_waters_kJ_per_mol": -31.9}]}, {"species": "[MnCl(H₂O)₅]²⁺", "spin": "quintet", "spins_tried": ["quintet"], "ωB97M-V_⟨S²⟩": 6.064, "coordination_number": 6, "shape": "octahedral", "opposite_each_other": ["Cl and H₂O", "H₂O and H₂O", "H₂O and H₂O"], "bonds_to_the_centre": [{"donor": "Cl", "B3LYP-D4_lengths_Å": [2.207], "ωB97M-V_bond_orders": [0.72]}, {"donor": "H₂O", "B3LYP-D4_lengths_Å": [2.001, 2.014, 2.015, 2.195, 2.196], "ωB97M-V_bond_orders": [0.29, 0.31, 0.31, 0.18, 0.18]}], "ωB97M-V_charges_e": {"Mn": 1.67, "Cl": -0.47, "H₂O, on average": 0.16}, "ωB97M-V_spin_on_the_centre": 3.93, "most_positive_proton": {"on": "O", "ωB97M-V_charge_e": 0.458, "B3LYP-D4_bond_length_Å": 0.975}, "ωB97M-V_levels_eV": {"highest filled": -11.3, "lowest empty": -2.809}, "ωB97M-V_dipole_D": 15.76, "ωB97M-V_SMD_solvation_energy_kJ_per_mol": -994.9, "B3LYP-D4_zero_point_energy_kJ_per_mol": 328.5, "symmetry_number": 4, "searched": {"relaxations by the learned potential": 264, "constitutions ranked by DFT": 6, "forms that DFT began to relax": 14}, "B3LYP-D4_harmonic_wavenumbers_cm⁻¹": "37i 50 82 103 119 128 137 142 158 172 174 192 210 214 215 296 305 368 376 386 415 433 462 482 504 549 569 713 746 754 1570 1574 1579 1583 1592 3696 3698 3702 3739 3740 3774 3774 3775 3815 3817", "B3LYP-D4_atoms_Å": "Mn 0.000 0.000 0.000; Cl 0.714 1.060 -1.799; O 0.633 1.507 1.178; O -0.586 -1.574 -1.112; O -2.013 0.873 -0.064; O -0.624 -0.931 1.657; O 1.907 -1.022 0.372; H 0.639 2.416 0.827; H 0.219 1.547 2.060; H -1.243 -2.162 -0.695; H -0.884 -1.422 -2.026; H -2.328 1.294 0.754; H -2.730 0.283 -0.350; H -1.584 -1.076 1.747; H -0.182 -1.770 1.883; H 2.309 -0.879 1.246; H 1.913 -1.984 0.233", "its_clusters_with_outer_waters": [{"hydrogen_bonds_given_to_the_outer_waters": 9, "hydrogen_bonds_taken_from_them": 2, "ωB97M-V_charge_on_them_e": 0.75, "B3LYP-D4_bonds_to_the_centre_Å": {"Cl": [2.266], "H₂O": [1.947, 1.949, 2.025, 2.221, 2.273]}, "ωB97M-V_chemical_potential_less_that_with_no_outer_waters_kJ_per_mol": -60.4}], "the_first_cluster's_B3LYP-D4_atoms_Å": "Mn 0.000 0.000 0.000; Cl 0.495 0.944 -1.999; O 0.971 1.432 0.897; O -1.066 -1.365 -0.889; O -1.920 1.200 0.197; O -0.460 -0.763 1.819; O 1.788 -1.318 0.032; H 1.776 1.857 0.431; H 1.227 1.232 1.839; H -1.697 -1.910 -0.328; H -0.585 -1.989 -1.528; H -1.763 2.108 0.500; H -2.512 0.788 0.872; H -1.420 -0.595 2.060; H -0.349 -1.758 1.899; H 2.435 -1.132 0.761; H 1.601 -2.286 0.077; O 3.002 2.533 -0.238; H 2.912 2.421 -1.197; H 3.800 1.995 0.018; O 5.069 1.030 0.640; H 4.580 0.350 1.164; H 5.519 0.533 -0.060; O -4.585 -0.165 4.301; H -5.195 0.588 4.265; H -4.063 -0.017 5.106; O -3.063 -0.411 2.048; H -3.267 -1.274 1.631; H -3.613 -0.326 2.865; O -0.960 -3.920 -4.722; H -1.224 -4.852 -4.663; H -1.781 -3.448 -4.935; O 1.488 0.547 3.359; H 0.695 -0.017 3.265; H 1.385 1.046 4.184; O 3.508 -0.744 2.046; H 3.904 -1.489 2.523; H 2.899 -0.302 2.682; O -2.711 -2.771 0.638; H -2.031 -3.214 1.199; H -3.224 -3.477 0.216; O 2.696 -1.748 -2.612; H 3.399 -2.410 -2.537; H 2.522 -1.462 -1.688; O 0.233 -2.987 -2.447; H -0.194 -3.325 -3.273; H 1.094 -2.574 -2.698; O -0.430 -3.405 1.978; H -0.224 -3.866 2.804; H 0.179 -3.763 1.284; O 1.151 -3.995 -0.108; H 0.773 -3.862 -1.011; H 1.850 -4.660 -0.192"}], "run_times": ["a search by a learned potential (OrbMol-v2, with a cheap continuum), with single points by B3LYP-D4 in C-PCM water in PySCF, 2 runs (3 to 22 atoms): 18 to 271 s each on 8 vCPUs (AMD EPYC).", "relaxation of the likeliest forms by B3LYP-D4 in C-PCM water, in PySCF, 3 runs (17 to 22 atoms): 671 to 941 s each on 8 vCPUs (AMD EPYC).", "a search by a learned potential (OrbMol-v2, with a cheap continuum), with single points and forces by B3LYP-D4 in C-PCM water in PySCF, 2 runs (17 to 22 atoms): 137 to 179 s each on 8 vCPUs (Intel Xeon).", "relaxation of the likeliest forms by B3LYP-D4 in C-PCM water, in PySCF (3 atoms): 17 s on 4 vCPUs (AMD EPYC).", "vibrations by B3LYP-D4 in C-PCM water, in PySCF (3 atoms): 5 s on 4 vCPUs (AMD EPYC).", "def2-TZVPD single points in PySCF, in four functionals in SMD water, and in ωB97M-V also in C-PCM and a vacuum, 8 runs (1 to 19 atoms): 9 to 633 s each on 4 vCPUs (AMD EPYC, Intel Xeon).", "vibrations by B3LYP-D4 in C-PCM water, in PySCF, 2 runs (17 to 19 atoms): 348 to 356 s each on 16 vCPUs (AMD EPYC, Intel Xeon).", "a search of outer waters by a learned potential (OrbMol-v2, with a cheap continuum), 7 runs (37 to 55 atoms): 419 to 1,301 s each on 32 vCPUs (AMD EPYC, Intel Xeon).", "relaxation with outer waters by B3LYP-D4 in C-PCM water, in PySCF, 7 runs (37 to 55 atoms): 310 to 3,464 s each on 16 vCPUs (AMD EPYC, Intel Xeon).", "vibrations with outer waters by B3LYP-D4 in C-PCM water, in PySCF, 15 runs (37 to 55 atoms): 642 to 2,265 s each on 32 vCPUs (AMD EPYC, Intel Xeon).", "def2-TZVPD single points in PySCF, in three functionals in SMD water, 4 runs (53 to 55 atoms): 1,295 to 1,653 s each on 16 vCPUs (AMD EPYC).", "single point by B3LYP-D4 in C-PCM water, in PySCF (1 atoms): 11 s on 4 vCPUs (AMD EPYC).", "def2-TZVPD single points in PySCF, in three functionals in SMD water, 3 runs (37 atoms): 535 to 639 s each on 8 vCPUs (AMD EPYC, Intel Xeon).", "a search by a learned potential (OrbMol-v2, with a cheap continuum and a closed-shell stand-in for the centre), with single points and forces by B3LYP-D4 in C-PCM water in PySCF (17 atoms): 225 s on 8 vCPUs (AMD EPYC)."]}